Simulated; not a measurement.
{"material": "Au(001) on ZrO₂(001) (baddeleyite structure)", "family": "metal films on oxides and halides", "design": {"metal": "Au(001)", "substrate": "ZrO2(001)"}, "interface": "Au(001) on ZrO₂(001) (baddeleyite structure)", "metal_structure": "fcc", "model": "A clean film on a clean face, at 0 K. It is strained to a common cell with at least six of its atoms to a layer, and never to a smaller one or a multiple of that, even where the two lattices match, so it usually meets the face at many different sites. The work of adhesion is the work to part them, or twice the metal's surface energy if that is less. The contact angle follows from it by the Young–Dupré equation.", "method": "r²SCAN+rVV10 with PAW at 450 eV, in the DFT code. The learned potential PET-MAD searched for the face's reconstruction and the film's placing, and DFT relaxed the lowest that it found, with the ceramic's lower half held and the film's outer layers rigid. There is no dipole correction. Each material's crystal and surface energy, and an insulator's band edges, were calculated once beforehand, and aren't among this design's timed runs.", "check_against_measurements": {"summary": "The work of adhesion was compared with published wetting, mostly read at second hand (Harding 1970, Ogino 1973, Li 1992, Gladkikh 2015, and others). Nearly all is of liquid drops, whose works were divided by 0.78, the median ratio of the liquids' measured tensions to the calculated surface energies. On 46 pairs, changes were 0.73 J/m² off, against 0.84 for predicting none, but changes of substrate alone were no better than predicting none, and Fe, Co and Ni on silica came out about 1 J/m² too low. So the least change is supported only for a change of metal. A single contact angle, fitted to all pairs, does better, at 0.60. Pairs that reacted in the laboratory were left out, though some are allowed here, such as Ti on MgO. The angle was not scored, and the height and the barrier are unchecked. Three pairs that were found later, on Y₂O₃ and BaTiO₃, were missed by 0.4 to 0.6 J/m², and leave those figures nearly as they are. Only 16 of the listed crystals were compared, so the rest are unchecked, as are films of Sb, Bi and compounds.", "properties": {"work of adhesion": {"bar": "missed, with an error in a change of 0.73 J/m² where at most 0.45 was allowed, and 73% of signs right where 80% were needed", "least_change_taken_as_resolved": "0.8 J/m²"}}, "failed": {"a work of adhesion's change between two substrates": "an error in a change of 0.68 J/m², against a bar of 0.45 and 0.60 for predicting no change"}}, "work_of_adhesion_J_per_m2": 0.79, "work_to_part_J_per_m2": 0.79, "work_to_part_before_sides_relax_J_per_m2": 0.91, "work_to_part_by_PET_MAD_J_per_m2": 0.38, "given_back_as_sides_relax_J_per_m2": {"film": 0.03, "ceramic": 0.09}, "contact_angle_degrees": 116, "metal_surface_energy_J_per_m2": 1.39, "ceramic_surface_energy_mean_of_both_faces_J_per_m2": 1.85, "first_layer_above_highest_ceramic_atom_angstrom": 2.04, "first_layer_to_nearest_ceramic_atom": {"Au–O": {"least_angstrom": 2.27, "mean_angstrom": 2.74, "film_atoms": 13, "film_atoms_near_the_least": 5, "near_means_within_angstrom": 0.35}, "Au–Zr": {"least_angstrom": 2.94, "mean_angstrom": 3.38, "film_atoms": 13, "film_atoms_near_the_least": 4, "near_means_within_angstrom": 0.35}}, "in_the_top_angstrom_of_a_cell_of_the_bare_face": "2 O and 1 Zr", "area_angstrom2": 107.4, "film_principal_strains": [0.0011, -0.0184], "angle_as_laid_between_film_shortest_in_plane_bond_and_face_shortest_repeat_degrees": 34.2, "k_mesh": [3, 3, 1], "electron_barrier_with_HSE06_edges_eV": 1.71, "ceramic_HSE06_gap_on_its_mesh_eV": 5.23, "barrier_range_over_the_middle_atoms_eV": 0.47, "barrier_definition": "The bulk's HSE06 conduction edge, lined up on the electrostatic potential at the slab's middle atoms, less the slab's r²SCAN+rVV10 Fermi level. The range is the span of those atoms' line-ups. That span is between single sites of a thin, relaxed slab, and isn't the mean's error. In 173 test designs the innermost atoms alone moved the mean by at most about 0.25 eV.", "bulk_HSE06_and_r2SCAN_edges_seconds_on_16_CPUs": 103, "crystals": ["ZrO₂ is indexed in P21/c, with a = 5.131 Å, b = 5.232 Å, c = 5.290 Å, β = 99.2°, as DFT relaxed it."], "structure_relaxed_by_PET_MAD": {"cell_angstrom": [[10.261, 0.0, 0.0], [0.0, 10.465, 0.0], [0.0, 0.0, 29.461]], "elements": ["O", "O", "O", "O", "O", "O", "O", "O", "Zr", "Zr", "Zr", "Zr", "Zr", "Zr", "Zr", "Zr", "O", "O", "O", "O", "O", "O", "O", "O", "O", "O", "O", "O", "O", "O", "O", "O", "Zr", "Zr", "Zr", "Zr", "Zr", "Zr", "Zr", "Zr", "O", "O", "O", "O", "O", "O", "O", "O", "O", "O", "O", "O", "O", "O", "O", "O", "Zr", "Zr", "Zr", "Zr", "Zr", "Zr", "Zr", "Zr", "O", "O", "O", "O", "O", "O", "O", "O", "O", "O", "O", "O", "O", "O", "O", "O", "Zr", "Zr", "Zr", "Zr", "Zr", "Zr", "Zr", "Zr", "O", "O", "O", "O", "O", "O", "O", "O", "Au", "Au", "Au", "Au", "Au", "Au", "Au", "Au", "Au", "Au", "Au", "Au", "Au", "Au", "Au", "Au", "Au", "Au", "Au", "Au", "Au", "Au", "Au", "Au", "Au", "Au", "Au", "Au", "Au", "Au", "Au", "Au", "Au", "Au", "Au", "Au", "Au", "Au", "Au", "Au", "Au", "Au", "Au", "Au", "Au", "Au", "Au", "Au", "Au", "Au", "Au", "Au"], "positions_angstrom": [[1.502, 1.522, 5.5], [1.502, 6.755, 5.5], [6.633, 1.522, 5.5], [6.633, 6.755, 5.5], [3.831, 4.196, 5.853], [3.831, 9.428, 5.853], [8.961, 4.196, 5.853], [8.961, 9.428, 5.853], [0.28, 0.241, 6.418], [0.28, 5.473, 6.418], [5.411, 0.241, 6.418], [5.411, 5.473, 6.418], [2.656, 2.786, 6.655], [2.656, 8.018, 6.655], [7.787, 2.786, 6.655], [7.787, 8.018, 6.655], [4.166, 1.551, 7.164], [4.166, 6.784, 7.164], [9.296, 1.551, 7.164], [9.296, 6.784, 7.164], [1.073, 3.913, 7.59], [1.073, 9.145, 7.59], [6.204, 3.913, 7.59], [6.204, 9.145, 7.59], [1.43, 1.223, 8.071], [1.43, 6.456, 8.071], [6.561, 1.223, 8.071], [6.561, 6.456, 8.071], [3.413, 3.55, 8.598], [3.413, 8.782, 8.598], [8.543, 3.55, 8.598], [8.543, 8.782, 8.598], [5.085, 2.394, 9.004], [5.085, 7.626, 9.004], [10.216, 2.394, 9.004], [10.216, 7.626, 9.004], [2.214, 4.996, 9.369], [2.214, 10.229, 9.369], [7.345, 4.996, 9.369], [7.345, 10.229, 9.369], [3.872, 0.945, 9.763], [3.872, 6.177, 9.763], [9.002, 0.945, 9.763], [9.002, 6.177, 9.763], [0.624, 3.881, 10.402], [0.624, 9.114, 10.402], [5.754, 3.881, 10.402], [5.754, 9.114, 10.402], [1.078, 1.337, 10.737], [1.088, 6.562, 10.74], [6.206, 1.337, 10.746], [6.215, 6.561, 10.748], [2.988, 4.286, 11.265], [2.993, 9.516, 11.253], [8.116, 4.293, 11.277], [8.12, 9.523, 11.265], [4.643, 0.224, 11.666], [4.644, 5.454, 11.673], [9.774, 0.231, 11.666], [9.777, 5.459, 11.672], [1.756, 2.861, 12.036], [1.781, 8.082, 12.025], [6.889, 2.866, 12.045], [6.912, 8.084, 12.031], [3.435, 1.672, 12.458], [3.494, 6.946, 12.438], [8.567, 1.681, 12.45], [8.623, 6.951, 12.432], [0.258, 3.992, 12.998], [0.29, 9.224, 12.983], [5.392, 3.994, 13.001], [5.432, 9.225, 12.979], [0.654, 1.305, 13.488], [0.694, 6.538, 13.516], [5.788, 1.31, 13.513], [5.829, 6.541, 13.551], [2.657, 3.693, 13.89], [2.696, 8.932, 13.872], [7.762, 3.658, 13.93], [7.801, 8.895, 13.911], [4.186, 2.45, 14.342], [4.223, 7.684, 14.35], [9.315, 2.431, 14.346], [9.349, 7.665, 14.349], [1.469, 5.023, 14.706], [1.467, 10.244, 14.64], [6.597, 5.033, 14.748], [6.604, 10.262, 14.666], [3.028, 1.042, 15.222], [3.085, 6.246, 15.117], [8.233, 0.977, 15.204], [8.287, 6.179, 15.107], [5.267, 3.66, 15.568], [5.24, 9.07, 15.545], [0.213, 3.608, 15.558], [0.222, 8.955, 15.558], [16.183, 6.081, 17.56], [9.851, 6.738, 17.712], [7.547, 8.356, 17.705], [13.826, 7.585, 17.742], [11.485, 9.219, 17.665], [8.994, 10.789, 17.706], [6.702, 12.486, 17.729], [15.488, 10.086, 17.668], [13.016, 11.648, 17.617], [10.57, 13.212, 17.664], [8.166, 4.424, 17.714], [14.53, 14.137, 17.672], [12.181, 5.248, 17.685], [6.272, 4.001, 19.802], [10.253, 4.784, 19.801], [7.867, 6.415, 19.816], [14.203, 5.604, 19.798], [11.814, 7.231, 19.809], [9.473, 8.852, 19.781], [7.076, 10.432, 19.813], [15.758, 8.028, 19.793], [13.374, 9.649, 19.726], [11.04, 11.29, 19.712], [8.675, 12.863, 19.795], [14.963, 12.02, 19.74], [12.643, 13.656, 19.723], [16.164, 6.022, 21.911], [9.85, 6.827, 21.911], [7.482, 8.437, 21.911], [13.796, 7.632, 21.911], [11.428, 9.242, 21.911], [9.06, 10.852, 21.911], [6.692, 12.462, 21.911], [15.375, 10.047, 21.911], [13.007, 11.657, 21.911], [10.639, 13.267, 21.911], [8.271, 4.412, 21.911], [14.586, 14.072, 21.911], [12.218, 5.217, 21.911], [6.298, 4.01, 23.961], [10.244, 4.814, 23.961], [7.876, 6.424, 23.961], [14.191, 5.619, 23.961], [11.823, 7.229, 23.961], [9.455, 8.839, 23.961], [7.087, 10.449, 23.961], [15.77, 8.034, 23.961], [13.402, 9.644, 23.961], [11.034, 11.254, 23.961], [8.666, 12.864, 23.961], [14.98, 12.059, 23.961], [12.612, 13.669, 23.961]]}, "structure_relaxed_by_DFT": {"cell_angstrom": [[10.261, 0.0, 0.0], [0.0, 10.465, 0.0], [0.0, 0.0, 29.461]], "elements": ["O", "O", "O", "O", "O", "O", "O", "O", "Zr", "Zr", "Zr", "Zr", "Zr", "Zr", "Zr", "Zr", "O", "O", "O", "O", "O", "O", "O", "O", "O", "O", "O", "O", "O", "O", "O", "O", "Zr", "Zr", "Zr", "Zr", "Zr", "Zr", "Zr", "Zr", "O", "O", "O", "O", "O", "O", "O", "O", "O", "O", "O", "O", "O", "O", "O", "O", "Zr", "Zr", "Zr", "Zr", "Zr", "Zr", "Zr", "Zr", "O", "O", "O", "O", "O", "O", "O", "O", "O", "O", "O", "O", "O", "O", "O", "O", "Zr", "Zr", "Zr", "Zr", "Zr", "Zr", "Zr", "Zr", "O", "O", "O", "O", "O", "O", "O", "O", "Au", "Au", "Au", "Au", "Au", "Au", "Au", "Au", "Au", "Au", "Au", "Au", "Au", "Au", "Au", "Au", "Au", "Au", "Au", "Au", "Au", "Au", "Au", "Au", "Au", "Au", "Au", "Au", "Au", "Au", "Au", "Au", "Au", "Au", "Au", "Au", "Au", "Au", "Au", "Au", "Au", "Au", "Au", "Au", "Au", "Au", "Au", "Au", "Au", "Au", "Au", "Au"], "positions_angstrom": [[1.502, 1.522, 5.5], [1.502, 6.755, 5.5], [6.633, 1.522, 5.5], [6.633, 6.755, 5.5], [3.831, 4.196, 5.853], [3.831, 9.428, 5.853], [8.961, 4.196, 5.853], [8.961, 9.428, 5.853], [0.28, 0.241, 6.418], [0.28, 5.473, 6.418], [5.411, 0.241, 6.418], [5.411, 5.473, 6.418], [2.656, 2.786, 6.655], [2.656, 8.018, 6.655], [7.787, 2.786, 6.655], [7.787, 8.018, 6.655], [4.166, 1.551, 7.164], [4.166, 6.784, 7.164], [9.296, 1.551, 7.164], [9.296, 6.784, 7.164], [1.073, 3.913, 7.59], [1.073, 9.145, 7.59], [6.204, 3.913, 7.59], [6.204, 9.145, 7.59], [1.43, 1.223, 8.071], [1.43, 6.456, 8.071], [6.561, 1.223, 8.071], [6.561, 6.456, 8.071], [3.413, 3.55, 8.598], [3.413, 8.782, 8.598], [8.543, 3.55, 8.598], [8.543, 8.782, 8.598], [5.085, 2.394, 9.004], [5.085, 7.626, 9.004], [10.216, 2.394, 9.004], [10.216, 7.626, 9.004], [2.214, 4.996, 9.369], [2.214, 10.229, 9.369], [7.345, 4.996, 9.369], [7.345, 10.229, 9.369], [3.872, 0.945, 9.763], [3.872, 6.177, 9.763], [9.002, 0.945, 9.763], [9.002, 6.177, 9.763], [0.624, 3.881, 10.402], [0.624, 9.114, 10.402], [5.754, 3.881, 10.402], [5.754, 9.114, 10.402], [1.079, 1.34, 10.712], [1.088, 6.566, 10.715], [6.206, 1.339, 10.72], [6.212, 6.565, 10.725], [2.986, 4.293, 11.259], [2.99, 9.522, 11.25], [8.112, 4.301, 11.27], [8.115, 9.531, 11.26], [4.645, 0.229, 11.671], [4.642, 5.463, 11.678], [9.777, 0.233, 11.666], [9.774, 5.472, 11.676], [1.752, 2.862, 12.044], [1.779, 8.079, 12.037], [6.886, 2.864, 12.049], [6.905, 8.084, 12.04], [3.439, 1.689, 12.42], [3.491, 6.956, 12.412], [8.571, 1.691, 12.412], [8.623, 6.973, 12.391], [0.252, 4.01, 12.979], [0.288, 9.239, 12.967], [5.385, 4.008, 12.985], [5.425, 9.241, 12.968], [0.666, 1.316, 13.443], [0.696, 6.558, 13.466], [5.798, 1.318, 13.47], [5.83, 6.554, 13.508], [2.641, 3.684, 13.888], [2.681, 8.916, 13.877], [7.746, 3.628, 13.917], [7.781, 8.88, 13.91], [4.187, 2.458, 14.324], [4.222, 7.673, 14.361], [9.31, 2.429, 14.328], [9.348, 7.672, 14.342], [1.441, 5.028, 14.696], [1.46, 10.247, 14.633], [6.593, 5.032, 14.731], [6.591, 10.263, 14.66], [3.054, 1.018, 15.157], [3.082, 6.223, 15.077], [8.253, 0.948, 15.158], [8.313, 6.137, 15.03], [5.301, 3.614, 15.536], [5.235, 9.049, 15.512], [0.207, 3.59, 15.506], [0.205, 8.947, 15.511], [16.165, 6.106, 17.426], [9.845, 6.74, 17.58], [7.566, 8.4, 17.577], [13.82, 7.61, 17.639], [11.52, 9.228, 17.594], [9.03, 10.794, 17.592], [6.696, 12.488, 17.595], [15.476, 10.129, 17.572], [12.992, 11.658, 17.534], [10.575, 13.188, 17.603], [8.147, 4.415, 17.573], [14.466, 14.156, 17.582], [12.149, 5.247, 17.594], [6.271, 4.007, 19.658], [10.222, 4.792, 19.672], [7.861, 6.418, 19.668], [14.207, 5.617, 19.672], [11.805, 7.225, 19.686], [9.463, 8.834, 19.647], [7.081, 10.43, 19.673], [15.771, 8.024, 19.652], [13.404, 9.646, 19.622], [11.033, 11.269, 19.619], [8.654, 12.871, 19.657], [14.97, 12.048, 19.612], [12.628, 13.668, 19.628], [16.161, 6.016, 21.737], [9.846, 6.82, 21.737], [7.478, 8.43, 21.737], [13.793, 7.625, 21.737], [11.425, 9.235, 21.737], [9.057, 10.845, 21.737], [6.689, 12.455, 21.737], [15.371, 10.04, 21.737], [13.003, 11.65, 21.737], [10.635, 13.26, 21.737], [8.267, 4.406, 21.737], [14.582, 14.065, 21.737], [12.214, 5.21, 21.737], [6.294, 4.003, 23.787], [10.241, 4.808, 23.787], [7.873, 6.418, 23.787], [14.187, 5.613, 23.787], [11.819, 7.223, 23.787], [9.451, 8.833, 23.787], [7.083, 10.443, 23.787], [15.766, 8.028, 23.787], [13.398, 9.638, 23.787], [11.03, 11.248, 23.787], [8.662, 12.858, 23.787], [14.977, 12.053, 23.787], [12.609, 13.663, 23.787]]}, "run_times": ["search of a film's placings with PET-MAD (148 atoms): 113 s on 16 vCPUs (AMD EPYC).", "r²SCAN+rVV10 relaxation of a slab, 5 runs (52 to 148 atoms): 80 to 457 s each on 16 vCPUs (AMD EPYC).", "r²SCAN+rVV10 levels of a slab (148 atoms): 199 s on 16 vCPUs (AMD EPYC)."]}